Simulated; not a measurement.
{"formula": "CsCr3V2Se8", "space_group": "C2/m", "property": "refractive index and optical absorption", "method": {"name": "r²SCAN by independent particles, moved to HSE06's gap, without excitons, local fields, phonons or spin–orbit coupling", "program": "dft", "known_error": "We have no test on magnets, and in our tests on 54 other crystals with direct gaps over 1.2 eV, it missed the refractive index measured below the gap by 3% on average."}, "notes": ["In a magnet one shift for all transitions is crude, and those within an ion's own shell, which colour many such crystals, are missing.", "HSE06 can open a false gap in a magnetic chalcogenide, pnictide or intermetallic compound of V, Cr, Fe, Co or Ni that is really a metal, or make a real gap far too wide: in one of our tests three times the measured one.", "The onsets share the error of HSE06's gap. In our tests on 44 magnetic insulators of 3d metals, HSE06 missed the measured gap, mostly an edge of absorption, by 0.7 eV on average, and was usually too wide.", "The remaining notes are on the crystal's structure and ground state.", "r²SCAN can choose the wrong magnetic order, or give one to a crystal that really has none."], "caution": "The crystal's structure or ground state is in some doubt; see the notes after the results.", "structure": {"cell": {"a": 19.127, "b": 3.71, "c": 9.047, "beta": 105.6}, "sites": [["Cs", "2a", 0, 0, 0], ["Cr", "2d", 0, 0.5, 0.5], ["Cr", "4i", 0.1614, 0, 0.4882], ["V", "4i", 0.2122, 0, 0.8526], ["Se", "4i", 0.0764, 0, 0.6547], ["Se", "4i", 0.2593, 0, 0.3364], ["Se", "4i", 0.3359, 0, 0.012], ["Se", "4i", 0.4108, 0, 0.6637]], "relaxed_in": "r²SCAN", "starting_structure": "a calculated one, made by putting other elements into a structure from the Materials Project or the Crystallography Open Database and relaxing it with the learned potential PET-OMat"}, "values": {"refractive_index_at_long_wavelengths": 3.62, "electronic_permittivity": 13.1, "refractive_index_at_589_nm": 3.33, "refractive_index_at_589_nm_by_polarisation": {"nearly perpendicular to the ab plane": 2.96, "at 5° from a": 3.38, "along b": 3.63}, "birefringence_at_long_wavelengths": 0.217, "birefringence_at_589_nm": 0.664, "abbe_number": null, "onset_of_direct_absorption_at_1_per_μm_eV": 0.46, "onset_above_band_gap_eV": 0.06, "onset_of_direct_absorption_at_10_per_μm_eV": 1.09, "direct_absorption_at_589_nm_per_μm": 29, "efficiency_of_an_ideal_solar_cell_0.5_μm_thick_by_direct_absorption_percent": 9.4}, "ground_state": {"method": "r²SCAN", "program": "dft", "energy_above_hull_meV_per_atom": 0, "magnetic_order": "antiferromagnetic", "kind_of_order_is_decided_in_this_method": false}, "notes_on_the_results": {"notes": ["Every transition is moved up by 0.03 eV, which makes the least direct gap 0.40 eV, as in HSE06. That is also its band gap.", "The transition across r²SCAN's least direct gap is weak: its Kane energy 2|p|²/m is 0.37 eV, as a mean over polarisations. The first transition at that point whose mean Kane energy is 1 eV or more lies 1.94 eV higher.", "Some polarisation reaches 1 per μm at 0.41 eV, and at 0.75 eV all of them do, a spread of 0.34 eV. The first polarisation lies at 27° from a and the last at 44° from a, 71° apart.", "Up to 7 eV, the mean ε₂, smoothed by 0.1 eV, has peaks of 5.5 at 1.1 eV, 8.8 at 2.7 eV and 9.8 at 3.9 eV.", "Light of 589 nm lies above the direct gap, so the index there is the real part of a complex one, which we haven't tested and which can change fast with the wavelength. The mean index doesn't rise from 656 nm to 486, where it is 3.53 and 3.23, so it has no Abbe number.", "Sunlight (AM1.5G) offers 66.9 mA/cm² above the band gap of 0.40 eV, of which a film 500 nm thick on a mirror, with no reflection at its front, absorbs 65.3. With only the radiative loss of a perfect absorber with that gap, a film's efficiency would be 9.4%.", "The remaining notes are on the crystal's structure and ground state.", "The magnetic order is undecided, since the lowest states are too close to rank with confidence.", "The gap depends on the order: in r²SCAN and on the same k-points, another state, with a net moment of 13.0 μB per formula unit, has a gap that is 0.09 eV narrower.", "Without a U, the gap in r²SCAN of a compound with moments on an open d shell can be several times too narrow."]}, "run_times": {"this_property": ["HSE06 single point with band energies, 2 runs (28 atoms, 24 k-points, bands at 6 k-points, spin-polarised): 3.3 to 4.6 min each on 32 vCPUs (Intel Xeon).", "PBEsol+U single point, 5 runs (28 atoms, 5 k-points, spin-polarised): 30 to 36 s each on 4 vCPUs (Intel Xeon), summing to 2.8 min.", "PBEsol+U search for the lowest filling of the orbitals (28 atoms, 5 k-points, spin-polarised, light settings): 9.7 min on 16 vCPUs (Intel Xeon).", "PBEsol+U single point (28 atoms, 5 k-points, spin-polarised): 2.6 min on 4 vCPUs (Intel Xeon).", "r²SCAN single point with independent-particle optics (28 atoms, 75 k-points, 371 bands, k·p interpolation between the k-points, spin-polarised): 4.9 min on 16 vCPUs (Intel Xeon).", "r²SCAN single point with independent-particle optics (28 atoms, 75 k-points, 1 k-point for the optics, 85 empty bands, spin-polarised): 3.6 min on 16 vCPUs (Intel Xeon).", "Together these used 9.4 vCPU-hours."]}}